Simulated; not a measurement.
{"property": "binding of a point defect to a dislocation", "host": "Si", "host_structure": "diamond-cubic", "dislocation": "perfect screw dislocation", "burgers_vector": "1/2⟨110⟩, 3.85 Å long", "line": "⟨110⟩", "form": "glide set, reconstructed with a double period, which in r²SCAN lies 0.08 eV/Å above the lowest form found", "defect": "interstitial Al", "series": ["Interstitials at the perfect screw dislocation (glide set) in Si, by defect", "Interstitial Al at the dislocations of Si, by dislocation", "Interstitial Al at the perfect screw dislocation (glide set) in diamond-cubic elements, by host"], "definition": "The defect's energy in the perfect crystal less that at its best place found at the core, each over the same cell without it, so that a positive value means attraction. The defect is defined by the atoms added and removed, and may take any shape. The main value has the Fermi level at the middle of each method's own gap, and on each side the charge that HSE06 makes stable there, among those found. The cores' own bands keep their filling.", "cell": "A periodic cell of 576 atoms, 15.4 Å long along the line, has two straight dislocations of opposite sign. Each lies 19 Å from the nearest other, and the cell was strained to cancel its mean stress, except along the line. They were begun undissociated, and the cell is too small for widely split partials. One dislocation takes the defect.", "method": "Plane-wave PAW DFT in our DFT code, at 0 K, with no vibrations or spin–orbit coupling. Every run has a cutoff of 330 eV (the middle of its fade, and below the program's default for many elements) and Gaussian smearing of 0.01 eV. r²SCAN relaxed the structures, at its own lattice. The values in HSE06 and a dielectric-dependent r²SCAN hybrid (8.5% exact exchange, which is 1/ε∞ in r²SCAN) are single points on those. Each supercell's energy follows our DFT code's search for lower electronic states, magnetic ones included. The reference is a perfect supercell of 576 atoms with the same length along the line. Forces are under 0.02 eV/Å, at the k-point (¼, ¼, ¼). Charged cells have Kumagai and Oba's correction, with r²SCAN's static permittivity (a mean of 11.7), and the two cells are aligned by the potential at the atoms farthest from the cores. A charge counts only where our own test finds its carriers bound to the defect, and not spread through the cell or along a core. A carrier that only a hybrid's own relaxation would trap is missed.", "search": "At the core the learned potential PET-MAD made 96 relaxations, from unlike hollows and other places and from random leaps. At each charge of the main search another learned potential relaxed 76 starts. In 128 more in all, the interstitial had changed places with a near atom. DFT relaxed 16 structures: the lowest of those, and at other charges its own lowest. The perfect crystal was searched likewise, with 13 in DFT.", "known_errors": "This kind of calculation missed its small check against measurements. In Si, r²SCAN binds neutral O 44% and neutral B 90% more strongly than measured, and neutral Au 53% more weakly, though measurements average over sites. A weaker check of sites, mostly against images of nitride alloys, passed with 9 of 10: in eight cases in GaN, AlN and diamond (four from one experiment) r²SCAN puts the solute on the observed side of the core, as its size alone would, and in GaN it picks the dislocation that gathers more Al, but not the one that gathers more Mg. Binding energies in other hosts, and the charge levels, are unchecked. In 15 repeats, a cell with 1.8 times the atoms changed r²SCAN's binding by 0.025 eV (3%) on average, and by up to 0.08 eV (20%) for a charged dopant in GaAs. In 5, a longer line changed it by 0.016 eV (1%) on average. In 29 random cases, two searches from different seeds, one twice as wide and neither with exchanges of atoms, gave main values within 0.05 eV in 25. For a vacancy and an interstitial in SiC they differed by 0.6 and 0.7 eV (19 and 66%). In 6 cases the energy at some charge differed by over 0.1 eV, so the other charges and the levels are less sure. On 67 bindings in 14 semiconductors, r²SCAN in VASP differed by 0.024 eV (2%) on average, and at most by 0.18 eV (43%), for Cu in InP. That leaves out five in which VASP ended in another spin state, and those in which it gave no value. In 58 tests of r²SCAN, PBEsol and RPBE on small cells, these settings gave forces within 0.5% of those at 600 eV with the default cores.", "charge": {"at_the_core": 0, "in_the_perfect_crystal": 1}, "binding_energy_eV": {"r²SCAN": 1.35, "HSE06": 1.38, "dielectric-dependent r²SCAN hybrid": 1.43}, "agreement": "All find attraction. They span 0.08 eV, or 6% of their mean size.", "by_charge": {"+3": {"r²SCAN at the core": "leaves holes in a band", "r²SCAN in the perfect crystal": "leaves holes in a band"}, "+2": {"r²SCAN at the core": "not calculated", "r²SCAN in the perfect crystal": "10 Si at 2.48–2.77 Å, 1.0 μB"}, "+1": {"r²SCAN at the core": "10 Si at 2.63–3.13 Å, 0.0 μB", "r²SCAN in the perfect crystal": "10 Si at 2.48–2.77 Å, 0.0 μB", "binding_eV": {"r²SCAN": 1.15, "HSE06": 1.25}}, "0": {"r²SCAN at the core": "4 Si at 2.38–2.92 Å, 1.0 μB", "r²SCAN in the perfect crystal": "7 Si at 2.37–2.84 Å, 1.0 μB, and metastable, as freeing carriers to a band gains 0.63 eV"}, "−1": {"r²SCAN at the core": "4 Si at 2.40–2.94 Å, 0.0 μB", "r²SCAN in the perfect crystal": "7 Si at 2.39–2.76 Å, 0.0 μB, and metastable, as freeing carriers to a band gains 0.60 eV"}}, "charge_levels": {"about": "Transitions between the charges that count, in eV above the perfect crystal's valence edge, so with no shallow, hydrogen-like ones. HSE06 has only the charges that r²SCAN makes stable, or nearly so, in or near its gap, at the core or in the crystal. The core's are given only within the window in which the clean core stays neutral, as judged by the clean array's bands and by opening a bond to trap two carriers.", "r²SCAN": {"crystal's_gap": 0.77, "in_the_perfect_crystal": "none found", "window": [0.21, 0.57], "at_the_core": {"0/−1": 0.42}, "binding_eV_with_the_Fermi_level_at_the_window's_ends": [1.17, 1.68]}, "HSE06": {"crystal's_gap": 1.15, "in_the_perfect_crystal": {"+2/+1": 0.22}, "window": [0.22, 0.95], "at_the_core": {"+1/0": 0.44, "0/−1": 0.71}, "binding_eV_with_the_Fermi_level_at_the_window's_ends": [1.25, 1.99]}}, "by_place": {"about": "r²SCAN's binding at each unlike place that it relaxed, with the charge +1 there and in the perfect crystal.", "columns": ["x from the core's middle (Å)", "y", "the clean site's volume (% over the crystal's)", "nearest atoms", "binding (eV)"], "rows": [[1.2, -0.8, 4.7, "10 Si at 2.63–3.13 Å", 1.15], [-0.5, 0.4, 3.8, "4 Si at 2.46–2.97 Å", 1.14], [0.5, -0.4, 4.7, "6 Si at 2.44–3.03 Å", 1.08], [-0.6, 0.3, 2.9, "5 Si at 2.43–2.94 Å", 1.03], [0.3, 1.5, 3.4, "9 Si at 2.55–3.11 Å", 1.02], [-3.9, -1.9, 1.0, "9 Si at 2.42–2.92 Å", 0.53]]}, "structures_in_r²SCAN": {"about": "Of the main states. Atoms are given in Å from the guest, with z along the line, and at the core y normal to {111}. The crystal's nearest neighbours are 2.36 Å apart. An interstitial's clean site is the six nearest atoms of the clean cell. A Löwdin charge depends on its basis, and suits only a comparison of the two places.", "clean_core": {"period_ang": 7.7, "in_7.70_ang_of_line": {"rings_of_3_4_5_or_7_atoms": {"5": 4, "7": 8}, "atoms_without_their_four_usual_neighbours": {}}, "shortest_and_longest_bonds_ang": {"Si–Si": [2.29, 2.52]}, "least_and_greatest_bond_angle_deg": [92, 126]}, "at_the_core": {"ang_from_the_core's_middle": 0.5, "clean_site's_Voronoi_volume_percent_over_the_crystal's": 3.8, "electron's_potential_energy_at_the_clean_site_over_the_far_atoms'_eV": -0.12, "nearest_atoms": "4 Si at 2.38–2.92 Å", "host_atoms_that_moved_over_0.3_bonds": 1, "Lowdin_charge_e": 0.27, "moment_added_to_the_cell_muB": 1.0, "guest's_Hirshfeld_moment_muB": 0.16, "atoms": ["Al 0.00 0.00 0.00", "Si -0.91 1.20 1.85", "Si -0.74 1.13 -2.01", "Si 0.68 -2.09 1.40", "Si 0.81 0.05 2.80", "Si 0.83 -0.07 -3.14", "Si -2.87 0.21 -1.75", "Si -1.53 -2.90 0.82", "Si 2.76 0.85 -1.94", "Si 1.77 -3.01 -0.51", "Si 0.68 -2.33 -2.57", "Si -2.69 -2.12 -1.23", "Si -2.94 0.18 2.15", "Si 2.88 0.92 2.16", "Si -0.67 3.45 1.39", "Si 3.81 0.08 0.06", "Si -3.99 0.99 0.14"]}, "in_the_perfect_crystal": {"nearest_atoms": "10 Si at 2.48–2.77 Å", "host_atoms_that_moved_over_0.3_bonds": 0, "Lowdin_charge_e": 0.24, "moment_added_to_the_cell_muB": 0.0, "charge_correction_eV": 0.07, "atoms": ["Al 0.00 0.00 0.00", "Si 1.17 -0.83 2.02", "Si 1.17 -0.83 -2.02", "Si -2.34 -0.83 0.00", "Si 0.00 2.48 0.00", "Si -2.25 1.59 0.00", "Si 1.13 1.59 1.95", "Si -1.13 -1.60 1.95", "Si -1.13 -1.60 -1.95", "Si 1.13 1.59 -1.95", "Si 2.26 -1.60 0.00"]}}, "run_times": ["r²SCAN relaxation of the host alone in the dipole's cell, with a search for lower electronic states, in our DFT code (576 atoms): 301 s on 32 vCPUs (AMD EPYC).", "a search of a defect's sites and shapes, with the learned potential PET-MAD, 2 runs (576 atoms): 338 to 684 s each on 16 vCPUs (AMD EPYC).", "r²SCAN relaxation of the defect in the dipole's cell, with a search for lower electronic states, in our DFT code, 16 runs (577 atoms): 27 to 70 s each on one H100.", "relaxations with a learned potential, and not DFT, 15 runs (577 atoms): 4 to 28 s each on one shared H100.", "r²SCAN relaxation of the host after the guest has left, in the dipole's cell, with a search for lower electronic states, in our DFT code, 2 runs (576 atoms): 28 s each on one H100.", "HSE06 single point of the defect in the dipole's cell, with a search for lower electronic states, in our DFT code, 3 runs (577 atoms): 47 to 60 s each on one H100.", "HSE06 single point of the host alone in the dipole's cell, with a search for lower electronic states, in our DFT code (576 atoms): 44 s on one H200.", "r²SCAN relaxation of carriers that the clean core traps, in the dipole's cell, with a search for lower electronic states, in our DFT code, 2 runs (576 atoms): 362 to 719 s each on 32 vCPUs (AMD EPYC).", "dielectric-dependent r²SCAN hybrid single point of the defect in the dipole's cell, with a search for lower electronic states, in our DFT code (577 atoms): 67 s on one H100.", "dielectric-dependent r²SCAN hybrid single point of the host alone in the dipole's cell, with a search for lower electronic states, in our DFT code (576 atoms): 59 s on one H200.", "r²SCAN relaxation of the host alone in the perfect supercell, with a search for lower electronic states, in our DFT code (576 atoms): 321 s on 32 vCPUs (AMD EPYC).", "r²SCAN relaxation of the defect in the perfect supercell, with a search for lower electronic states, in our DFT code, 13 runs (577 atoms): 308 to 3,006 s each on 32 vCPUs (AMD EPYC).", "HSE06 single point of the defect in the perfect supercell, with a search for lower electronic states, in our DFT code, 3 runs (577 atoms): 42 to 51 s each on one H200.", "HSE06 single point of the host alone in the perfect supercell, with a search for lower electronic states, in our DFT code (576 atoms): 47 s on one H100.", "dielectric-dependent r²SCAN hybrid single point of the defect in the perfect supercell, with a search for lower electronic states, in our DFT code (577 atoms): 55 s on one H200.", "dielectric-dependent r²SCAN hybrid single point of the host alone in the perfect supercell, with a search for lower electronic states, in our DFT code (576 atoms): 56 s on one H200."]}